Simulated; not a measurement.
{"formula": "KCu4AsS4", "space_group": "P2_1", "property": "point defect", "of": {"defect": "K vacancy"}, "method": {"name": "HSE06 supercell at one k-point, with the atoms held where r²SCAN left them after a search in PBEsol, and corrected for its size", "program": "VASP 6.6.1, with our DFT code for the band gap and the permittivities, and pydefect 0.10.1 for the correction"}, "notes": ["Charges from +1 to −1 were calculated, in a supercell of 80 atoms whose images lie 12.1 Å apart. There, at one mean-value k-point, away from Γ, VASP relaxed five defect structures with PBEsol, and then, with r²SCAN, the best at each charge that the defect held. A relaxation stops, often at its first step in the second functional, once it is predicted to gain under 4 meV more in the first or 8 meV in the second, and that gain is counted. One that runs out of steps may have up to 50 meV left. The size correction (after Kumagai and Oba) uses a static permittivity of 9.0 to 13.6 by axis.", "The remaining notes are on the crystal's structure and ground state.", "r²SCAN puts Cu's and Ag's filled d levels too high, so such a compound's gap is typically 0.6 to 1.1 eV too narrow, and can close."], "caution": "Some of these results are doubtful; see the notes after them.", "values": {"host_band_gap_eV": 2.25, "stable_charges": [0, -1], "transition_levels": [{"charges": "0/-1", "above_valence_band_eV": null, "below_conduction_band_eV": null}]}, "structure": {"cell": {"a": 6.498, "b": 6.388, "c": 9.571, "beta": 102.97}, "sites": [["K", "2a", 0.1749, 0, 0.1363], ["Cu", "2a", 0.1347, 0.4907, 0.3889], ["Cu", "2a", 0.2065, 0.143, 0.5462], ["Cu", "2a", 0.4242, 0.1156, 0.8739], ["Cu", "2a", 0.48, 0.8543, 0.514], ["As", "2a", 0.3014, 0.6392, 0.7474], ["S", "2a", 0.0375, 0.4421, 0.6017], ["S", "2a", 0.1138, 0.9059, 0.8082], ["S", "2a", 0.3438, 0.4379, 0.9481], ["S", "2a", 0.4391, 0.622, 0.341]], "relaxed_in": "r²SCAN", "starting_structure": "a measured one from the Crystallography Open Database"}, "ground_state": {"method": "r²SCAN", "program": "our DFT code", "energy_above_hull_meV_per_atom": 21, "magnetic_order": "none"}, "notes_on_the_results": {"notes": ["VASP then ran HSE06 on two of the defect's structures and on the perfect cell, with the atoms held. Those are the states that were stable in r²SCAN or might become so, and the hybrid hasn't tested any other charge. The valence-band top is the perfect cell's highest level, moved by r²SCAN's step from its k-point to the true top, and the gap of 2.2 eV is HSE06's by our DFT code.", "A carrier is widely spread in the hybrid. In so small a cell its exchange with itself and the size correction then make its level too deep, so that isn't settled. In our tests such acceptors came out 0.15 to 0.35 eV deeper than measured.", "As the Fermi level rises through the gap, the defect's charge goes from 0 to −1. (0/−1) isn't settled, and came out 0.19 eV above the valence-band top and 2.06 eV below the conduction-band bottom. No positive state was found to be stable in the gap.", "Counting from the valence-band top, the study from r²SCAN's energies, in the same gap, has (0/−1) shallow, about 0.13 eV from the valence-band top by a hydrogen-like model.", "At a charge of −1, its 7 nearest S (at first 3.13 to 3.63 Å away) move by under 0.05 Å on average, its 2 nearest Cu (at first 3.36 to 3.60 Å away) move about 0.05 Å inwards, and its 2 nearest As (at first 3.45 to 3.63 Å away) move about 0.05 Å inwards. At a charge of 0, with one unpaired electron, its 7 nearest S (at first 3.13 to 3.63 Å away) move by under 0.05 Å on average, its 2 nearest Cu (at first 3.36 to 3.60 Å away) move about 0.05 Å inwards, and its 2 nearest As (at first 3.45 to 3.63 Å away) move about 0.05 Å inwards.", "At a charge of 0 a carrier has a wide orbital, which in so small a cell gains up to 0.08 eV too much by exchange with itself, so it may be bound that much less."], "on_the_method": {"known_error": "This sort of defect wasn't checked systematically, but donors' levels deeper than 0.1 eV were 0.3 eV from measured ones on average, and anion vacancies' 0.5 eV."}}, "run_times": {"this_property": ["Our DFT code, r²SCAN single point (20 atoms, 24 k-points): 24 s on 4 vCPUs (AMD EPYC).", "Our DFT code, HSE06 single point with band energies (20 atoms, 48 k-points, bands at 4 k-points): 4.7 min on 32 vCPUs (AMD EPYC).", "Our DFT code, r²SCAN single point with band energies (20 atoms, 48 k-points, bands at 4 k-points): 16 s on 4 vCPUs (AMD EPYC).", "Our DFT code, r²SCAN DFPT Γ-point phonons, permittivity and Born charges with their ground state (20 atoms, 60 k-points, further k-points of its own for the field's response): 3.3 min on 16 vCPUs (AMD EPYC).", "pydefect, finite-size charge corrections, 6 runs: 2 to 3 s each on 4 vCPUs, summing to 14 s.", "Its runs, timed or not, include those on the perfect crystal, and the semilocal search for the defect's structures."]}}